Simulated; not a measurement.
{"formula": "ZnGa2SiAs4", "space_group": "I-42m", "property": "point defect", "of": {"defect": "Cr on Zn's site"}, "method": {"name": "HSE06 supercell at one k-point, with the atoms held where r²SCAN left them after a search in PBEsol, and corrected for its size", "program": "VASP 6.6.1, with our DFT code for the band gap and the permittivities, and pydefect 0.10.1 for the correction", "known_error": "Twelve levels of V to Ni in five semiconductors, none an oxide or halide, lay 0.2 eV too near the valence band on average and up to 0.75."}, "notes": ["Where Cr has a partly filled d or f shell, its levels are less sure, since its structures and spins are r²SCAN's, and a hybrid too can misplace such a shell.", "Only the nearest neighbours are listed, so longer bonds may be left out.", "The remaining notes are on the crystal's structure and ground state.", "The gap in r²SCAN is typically 20 to 30% too narrow, by our tests."], "values": {"host_band_gap_eV": 1.68, "stable_charges": [1, 0, -1], "transition_levels": [{"charges": "+1/0", "above_valence_band_eV": 0.14, "below_conduction_band_eV": 1.54}, {"charges": "0/-1", "above_valence_band_eV": 1.19, "below_conduction_band_eV": 0.49}]}, "structure": {"cell": {"a": 5.637, "c": 11.126}, "sites": [["Zn", "2a", 0, 0, 0], ["Ga", "4d", 0, 0.5, 0.25], ["Si", "2b", 0, 0, 0.5], ["As", "8i", 0.2435, 0.2435, 0.3781]], "relaxed_in": "r²SCAN", "starting_structure": "a calculated one from the Alexandria database"}, "ground_state": {"method": "r²SCAN", "program": "our DFT code", "energy_above_hull_meV_per_atom": 1, "magnetic_order": "none"}, "notes_on_the_results": {"notes": ["Charges from +4 to −2 were calculated, in a supercell of 48 atoms whose images lie 10.5 Å apart. There, at one mean-value k-point, away from Γ, VASP relaxed 33 defect structures with PBEsol, and then, with r²SCAN, the best at each charge that the defect held. A relaxation stops, often at its first step in the second functional, once it is predicted to gain under 4 meV more in the first or 8 meV in the second, and that gain is counted. One that runs out of steps may have up to 50 meV left. The size correction (after Kumagai and Oba) uses a static permittivity of 13.1.", "VASP then ran HSE06 on four of the defect's structures and on the perfect cell, with the atoms held. Those are the states that were stable in r²SCAN or might become so, and the hybrid hasn't tested any other charge. The valence-band top is the perfect cell's highest level, moved by r²SCAN's step from its k-point to the true top, and the gap of 1.7 eV is HSE06's by our DFT code.", "As the Fermi level rises through the gap, the defect's charge goes from +1 to 0, then −1. (+1/0) lies 0.14 eV above the valence-band top and 1.54 eV below the conduction-band bottom. (0/−1) lies 1.19 eV above the valence-band top and 0.49 eV below the conduction-band bottom.", "Counting from the valence-band top, the study from r²SCAN's energies, in the same gap, has (+1/0) at 0.35 eV; (0/−1) at 1.08 eV.", "At a charge of +1, with three unpaired electrons and 85% of the atoms' spin on one Cr, it has 4 As at 2.45 to 2.49 Å, where Zn had 4 As at 2.45 Å. At a charge of 0, with four unpaired electrons and 92% of the atoms' spin on one Cr, it has 4 As at 2.49 Å, where Zn had 4 As at 2.45 Å. At a charge of −1, with five unpaired electrons and 91% of the atoms' spin on one Cr, it has 4 As at 2.49 Å, where Zn had 4 As at 2.45 Å."]}, "run_times": {"this_property": ["Our DFT code, r²SCAN single point (8 atoms, 75 k-points): 11 s on 4 vCPUs (AMD EPYC).", "Our DFT code, HSE06 single point with band energies (8 atoms, 5×5×5 k-mesh, bands at 3 k-points): 82 s on 16 vCPUs (AMD EPYC).", "Our DFT code, r²SCAN single point with band energies (8 atoms, 5×5×5 k-mesh, bands at 4 k-points): 11 s on 4 vCPUs (AMD EPYC).", "Our DFT code, r²SCAN DFPT Γ-point phonons, permittivity and Born charges with their ground state (8 atoms, 147 k-points, 8×8×8 k-mesh for the density and further k-points of its own for the field's response): 42 s on 16 vCPUs (AMD EPYC).", "pydefect, finite-size charge corrections, 35 runs: 2 to 10 s each on 4 vCPUs, summing to 96 s.", "Its runs, timed or not, include those on the perfect crystal, and the semilocal search for the defect's structures."]}}